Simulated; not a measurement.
{"formula": "MgAl2O4", "space_group": "Fd-3m", "property": "a dopant's or impurity's charge states, levels and formation energy", "of": {"defect": "Rh on Al's site"}, "series": ["Guests on Al's site in MgAl2O4 (Fd-3m)", "Rh on Al's site in different crystals"], "results": {"r²SCAN": {"method": {"name": "r²SCAN supercell at one k-point, searched from several starting structures in PBEsol, corrected for its size, and set against HSE06's band edges", "program": "VASP 6.6.1 for the supercells and the alignment of the band edges, and our DFT code for the host's permittivities, gap in HSE06 and competing phases, with our own scripts for the search, the relaxations and the size correction", "known_error": "As it's run here, against 33 measured levels of 4d and 5d metals on a site (21 in Si or Ge), this method was 0.18 eV off on average, or 14% of the gap (35% at worst), and mostly too high, where guessing mid-gap is 26% off. Any that it didn't find in the gap (5) count as at its edge. That passed our mark. The tests of the method as it's run here weren't blind: the calculation, and our rules for which values count, were refined after results on those cases had been seen, though nothing was fitted to them. Formation energies were checked only for 8 interstitial 3d metals in Si, and were 0.43 eV (16%) from measured ones on average, and mostly too low.", "formation_energies": "They are VASP's, and aren't shifted to our DFT code's, since no repeat in that code gave one. Only one of the host's elements is set by our DFT code's formation energy of the host. VASP's PAW files here are lighter, and on 247 binary compounds such files' formation energies differed from our DFT code's by 2% on average, but by up to 0.6 eV an ion in oxides."}, "values": {"stable_charges": null, "transition_levels": null, "formation_energy_with_fermi_level_at_valence_band_top_eV": null, "formation_energy_with_fermi_level_in_mid_gap_eV": null}}, "HSE06": {"method": {"name": "HSE06 supercell at one k-point, with the atoms relaxed from where r²SCAN left them after a search in PBEsol, and also from where the other hybrid did, and corrected for its size", "program": "Our DFT code, after the semilocal runs in VASP 6.6.1, with our own scripts for the search, the relaxations and the size correction", "known_error": "As it's run here, against 33 measured levels of 4d and 5d metals on a site (21 in Si or Ge), this method was 0.12 eV off on average, or 10% of the gap (32% at worst), and mostly too high, where guessing mid-gap is 26% off. Any that it didn't find in the gap (6) count as at its edge. That passed our mark. The tests of the method as it's run here weren't blind: the calculation, and our rules for which values count, were refined after results on those cases had been seen, though nothing was fitted to them."}, "values": {"stable_charges": null, "transition_levels": null}}, "DD-RSH-CAM": {"method": {"name": "DD-RSH-CAM supercell at one k-point, with the atoms relaxed from where r²SCAN left them after a search in PBEsol, and corrected for its size", "program": "Our DFT code, after the semilocal runs in VASP 6.6.1, with our own scripts for the search, the relaxations and the size correction", "known_error": "As it's run here, against 31 measured levels of 4d and 5d metals on a site (21 in Si or Ge), this method was 0.17 eV off on average, or 13% of the gap (32% at worst), and mostly too high, where guessing mid-gap is 25% off. Any that it didn't find in the gap (6) count as at its edge. That passed our mark. It gave no value for 2 more. The tests of the method as it's run here weren't blind: the calculation, and our rules for which values count, were refined after results on those cases had been seen, though nothing was fitted to them."}, "values": {"stable_charges": null, "transition_levels": null}}}, "agreement": "No functional gave this defect settled charges or levels, so there are none to compare. At a charge of +4 their spins differ, with a net moment of 2 μB in r²SCAN, 4 μB in HSE06 and 4 μB in DD-RSH-CAM.", "explaining_quantities": {"about": "These are for the first supercell, and the charges that came out stable, except those whose energy is only an estimate. Each functional relaxes from the last one's structure, and stops once it's predicted to gain under 8 meV more (16 in r²SCAN, after its first step), so distances may be a few hundredths of an Å off its own minimum, or still the last one's. One k-point can split bonds that should be equal, by as much as 6% for a soft centre in a narrow gap, and so a splitting of that size doesn't show a real distortion. A guest's move off its site may be false too. Orbitals are Kohn–Sham ones at the supercell's one k-point, which misses the band edges, and count from that functional's own valence-band top with no correction for the cell's charge, so they aren't transition levels. The nearest atoms needn't all be bonded.", "host_band_edges_on_r²SCAN's_structure_with_the_mean_potentials_aligned": {"r²SCAN": {"valence_band_top_eV": 0.0, "conduction_band_bottom_eV": 6.2}, "HSE06": {"valence_band_top_eV": -0.86, "conduction_band_bottom_eV": 6.32}}, "r²SCAN": {"moments_and_shares": "within VASP's atomic spheres", "nearest_atoms_of_the_replaced_atom_Å": {"O": [1.92, 1.92, 1.92, 1.92, 1.92, 1.92]}, "by_charge": {"+2": {"is_settled": false, "nearest_atoms_Å": {"O": [1.95, 1.96, 1.96, 1.96, 1.97, 1.97]}, "guest_off_its_site_Å": 0.0, "largest_move_of_a_host_atom_Å": 0.09, "the_cell's_moment_μB": 2, "moment_on_the_guest_μB": 1.23, "highest_filled_orbital": {"eV": -0.1, "percent_on_the_guest": 47}, "lowest_empty_orbital": {"eV": 0.24, "percent_on_the_guest": 62}}, "+1": {"is_settled": false, "nearest_atoms_Å": {"O": [2.0, 2.0, 2.0, 2.0, 2.0, 2.01]}, "guest_off_its_site_Å": 0.01, "largest_move_of_a_host_atom_Å": 0.1, "the_cell's_moment_μB": 1, "moment_on_the_guest_μB": 0.77, "highest_filled_orbital": {"eV": 0.52, "percent_on_the_guest": 68}, "lowest_empty_orbital": {"eV": 1.04, "percent_on_the_guest": 70}}, "0": {"is_settled": false, "nearest_atoms_Å": {"O": [2.05, 2.05, 2.05, 2.05, 2.05, 2.05]}, "guest_off_its_site_Å": 0.0, "largest_move_of_a_host_atom_Å": 0.15, "the_cell's_moment_μB": 0, "highest_filled_orbital": {"eV": 1.48, "percent_on_the_guest": 75}, "lowest_empty_orbital": {"eV": 4.79, "percent_on_the_guest": 68}}, "-1": {"is_settled": false, "nearest_atoms_Å": {"O": [2.1, 2.1, 2.1, 2.1, 2.3, 2.31]}, "guest_off_its_site_Å": 0.01, "largest_move_of_a_host_atom_Å": 0.41, "the_cell's_moment_μB": 1, "moment_on_the_guest_μB": 0.81, "highest_filled_orbital": {"eV": 3.81, "percent_on_the_guest": 70}, "lowest_empty_orbital": {"eV": 5.07, "percent_on_the_guest": 71}}, "-2": {"is_settled": false, "nearest_atoms_Å": {"O": [2.1, 2.11, 2.11, 2.11, 2.69, 2.7]}, "guest_off_its_site_Å": 0.02, "largest_move_of_a_host_atom_Å": 0.82, "the_cell's_moment_μB": 0, "highest_filled_orbital": {"eV": 4.31, "percent_on_the_guest": 84}, "lowest_empty_orbital": {"eV": 6.08, "percent_on_the_guest": 76}}}}, "HSE06": {"moments_and_shares": "Hirshfeld's and Voronoi's, in our DFT code", "nearest_atoms_of_the_replaced_atom_Å": {"O": [1.92, 1.92, 1.92, 1.92, 1.92, 1.92]}, "by_charge": {"+2": {"is_settled": false, "nearest_atoms_Å": {"O": [1.93, 1.93, 1.93, 1.93, 1.95, 1.95]}, "guest_off_its_site_Å": 0.0, "largest_move_of_a_host_atom_Å": 0.09, "the_cell's_moment_μB": 2, "moment_on_the_guest_μB": 1.24, "highest_filled_orbital": {"eV": -0.13, "percent_on_the_guest": 0}, "lowest_empty_orbital": {"eV": 1.32, "percent_on_the_guest": 55}}, "+1": {"is_settled": false, "nearest_atoms_Å": {"O": [1.97, 1.97, 1.97, 1.97, 1.98, 1.99]}, "guest_off_its_site_Å": 0.01, "largest_move_of_a_host_atom_Å": 0.08, "the_cell's_moment_μB": 1, "moment_on_the_guest_μB": 0.73, "highest_filled_orbital": {"eV": 0.25, "percent_on_the_guest": 50}, "lowest_empty_orbital": {"eV": 2.41, "percent_on_the_guest": 65}}, "0": {"is_settled": false, "nearest_atoms_Å": {"O": [2.02, 2.03, 2.03, 2.03, 2.03, 2.03]}, "guest_off_its_site_Å": 0.0, "largest_move_of_a_host_atom_Å": 0.12, "the_cell's_moment_μB": 0, "highest_filled_orbital": {"eV": 1.28, "percent_on_the_guest": 61}, "lowest_empty_orbital": {"eV": 6.47, "percent_on_the_guest": 58}}, "-1": {"is_settled": false, "nearest_atoms_Å": {"O": [2.07, 2.07, 2.08, 2.08, 2.29, 2.29]}, "guest_off_its_site_Å": 0.0, "largest_move_of_a_host_atom_Å": 0.39, "the_cell's_moment_μB": 1, "moment_on_the_guest_μB": 0.76, "highest_filled_orbital": {"eV": 3.73, "percent_on_the_guest": 57}, "lowest_empty_orbital": {"eV": 6.84, "percent_on_the_guest": 62}}, "-2": {"is_settled": false, "nearest_atoms_Å": {"O": [2.09, 2.09, 2.09, 2.09, 2.68, 2.69]}, "guest_off_its_site_Å": 0.01, "largest_move_of_a_host_atom_Å": 0.8, "the_cell's_moment_μB": 0, "highest_filled_orbital": {"eV": 4.37, "percent_on_the_guest": 71}, "lowest_empty_orbital": {"eV": 7.9, "percent_on_the_guest": 64}}}}, "DD-RSH-CAM": {"moments_and_shares": "Hirshfeld's and Voronoi's, in our DFT code", "nearest_atoms_of_the_replaced_atom_Å": {"O": [1.91, 1.91, 1.91, 1.91, 1.91, 1.91]}, "by_charge": {"+4": {"is_settled": false, "nearest_atoms_Å": {"O": [1.84, 1.89, 1.94, 1.94, 1.95, 1.95]}, "guest_off_its_site_Å": 0.03, "largest_move_of_a_host_atom_Å": 0.33, "the_cell's_moment_μB": 4, "moment_on_the_guest_μB": 1.45, "highest_filled_orbital": {"eV": -0.05, "percent_on_the_guest": 0}, "lowest_empty_orbital": {"eV": 4.1, "percent_on_the_guest": 18}}, "+2": {"is_settled": false, "nearest_atoms_Å": {"O": [1.9, 1.9, 1.92, 1.92, 1.94, 1.94]}, "guest_off_its_site_Å": 0.0, "largest_move_of_a_host_atom_Å": 0.09, "the_cell's_moment_μB": 2, "moment_on_the_guest_μB": 1.47, "highest_filled_orbital": {"eV": -0.14, "percent_on_the_guest": 0}, "lowest_empty_orbital": {"eV": 3.66, "percent_on_the_guest": 62}}, "+1": {"is_settled": false, "nearest_atoms_Å": {"O": [1.94, 1.95, 1.95, 1.95, 2.0, 2.0]}, "guest_off_its_site_Å": 0.0, "largest_move_of_a_host_atom_Å": 0.09, "the_cell's_moment_μB": 1, "moment_on_the_guest_μB": 0.83, "highest_filled_orbital": {"eV": -0.04, "percent_on_the_guest": 34}, "lowest_empty_orbital": {"eV": 5.13, "percent_on_the_guest": 71}}, "0": {"is_settled": false, "nearest_atoms_Å": {"O": [2.01, 2.02, 2.02, 2.02, 2.02, 2.02]}, "guest_off_its_site_Å": 0.0, "largest_move_of_a_host_atom_Å": 0.12, "the_cell's_moment_μB": 0, "highest_filled_orbital": {"eV": 0.89, "percent_on_the_guest": 54}, "lowest_empty_orbital": {"eV": 9.17, "percent_on_the_guest": 59}}, "-1": {"is_settled": false, "nearest_atoms_Å": {"O": [2.07, 2.07, 2.07, 2.07, 2.28, 2.28]}, "guest_off_its_site_Å": 0.0, "largest_move_of_a_host_atom_Å": 0.39, "the_cell's_moment_μB": 1, "moment_on_the_guest_μB": 0.8, "highest_filled_orbital": {"eV": 3.49, "percent_on_the_guest": 52}, "lowest_empty_orbital": {"eV": 9.56, "percent_on_the_guest": 63}}, "-2": {"is_settled": false, "nearest_atoms_Å": {"O": [2.09, 2.09, 2.09, 2.09, 2.66, 2.67]}, "guest_off_its_site_Å": 0.01, "largest_move_of_a_host_atom_Å": 0.78, "the_cell's_moment_μB": 0, "highest_filled_orbital": {"eV": 4.64, "percent_on_the_guest": 72}, "lowest_empty_orbital": {"eV": 10.17, "percent_on_the_guest": 3}}, "-3": {"is_settled": false, "nearest_atoms_Å": {"O": [2.15, 2.15, 2.44, 2.44, 2.68, 2.68]}, "guest_off_its_site_Å": 0.44, "largest_move_of_a_host_atom_Å": 0.76, "the_cell's_moment_μB": 1, "moment_on_the_guest_μB": 0.95, "highest_filled_orbital": {"eV": 5.6, "percent_on_the_guest": 70}, "lowest_empty_orbital": {"eV": 10.12, "percent_on_the_guest": 7}}}}}, "structure": {"host": {"relaxed_in": "r²SCAN", "relaxed_by": "our DFT code", "origin_choice": 2, "cell": {"a": 8.085}, "sites": [["Mg", "8a", 0.125, 0.125, 0.125], ["Al", "16d", 0.5, 0.5, 0.5], ["O", "32e", 0.2636, 0.2636, 0.2636]], "starting_structure": "a measured one from the Crystallography Open Database"}, "defect_in_r²SCAN": {"supercell_vectors_Å": [[-8.085, -4.042, 4.042], [-4.042, 4.042, 8.085], [-4.042, 8.085, -4.042]], "the_16_nearest_atoms_from_the_guest_by_charge_Å": {"+2, not settled": [["O", 0.12, 1.95, 0.12], ["O", -0.12, -1.95, -0.12], ["O", -1.95, -0.13, -0.12], ["O", 1.96, 0.13, 0.12], ["O", -0.12, -0.13, -1.97], ["O", 0.12, 0.13, 1.97], ["Al", -2.08, 0.01, -2.08], ["Al", 2.08, -0.01, 2.08], ["Al", -2.09, -2.08, -0.01], ["Al", 0.01, 2.08, 2.09], ["Al", -0.01, -2.08, -2.09], ["Al", 2.09, 2.08, 0.01], ["O", -1.9, -1.89, -1.9], ["O", 1.9, 1.89, 1.9], ["Mg", -1.04, 3.06, -1.05], ["Mg", 1.05, -3.06, 1.05]], "+1, not settled": [["O", -1.98, -0.15, -0.14], ["O", 0.14, 0.14, 1.99], ["O", 1.99, 0.14, 0.14], ["O", -0.14, -0.15, -1.99], ["O", 0.15, 1.99, 0.14], ["O", -0.15, -2.0, -0.15], ["Al", 0.02, 2.07, 2.07], ["Al", -2.07, -0.02, -2.07], ["Al", 2.07, 2.07, 0.01], ["Al", 2.07, 0.01, 2.07], ["Al", -2.07, -2.08, -0.02], ["Al", -0.01, -2.08, -2.07], ["O", 1.92, 1.91, 1.92], ["O", -1.92, -1.93, -1.92], ["Mg", -1.03, 3.04, -1.03], ["Mg", -3.05, 1.03, 1.03]], "0, not settled": [["O", -0.16, -0.16, -2.04], ["O", -2.04, -0.16, -0.16], ["O", 2.04, 0.16, 0.16], ["O", 0.16, 0.16, 2.04], ["O", 0.16, 2.04, 0.16], ["O", -0.16, -2.04, -0.16], ["Al", -2.05, -0.03, -2.05], ["Al", -0.02, -2.06, -2.06], ["Al", 2.06, 0.03, 2.06], ["Al", -2.06, -2.06, -0.02], ["Al", 2.06, 2.06, 0.03], ["Al", 0.02, 2.06, 2.06], ["Mg", 1.02, 1.02, -3.03], ["Mg", -3.03, 1.02, 1.02], ["Mg", 3.03, -1.02, -1.01], ["Mg", -1.01, -1.02, 3.03]], "-1, not settled": [["O", 2.08, 0.21, 0.18], ["O", 0.18, 0.21, 2.08], ["O", -2.08, -0.22, -0.18], ["O", -0.18, -0.22, -2.08], ["O", 0.22, 2.28, 0.22], ["O", -0.22, -2.29, -0.22], ["Al", 2.05, 0.06, 2.05], ["Al", -2.05, -0.07, -2.05], ["Al", 2.05, 2.09, 0.04], ["Al", 0.04, 2.09, 2.05], ["Al", -0.04, -2.1, -2.05], ["Al", -2.05, -2.1, -0.04], ["Mg", 0.99, 1.0, -3.0], ["Mg", -3.0, 1.0, 0.99], ["Mg", 3.0, -1.01, -0.99], ["Mg", -0.99, -1.01, 3.0]], "-2, not settled": [["O", -2.07, -0.3, -0.19], ["O", 2.08, 0.27, 0.2], ["O", -0.19, -0.3, -2.07], ["O", 0.2, 0.27, 2.08], ["O", -0.31, -2.65, -0.3], ["O", 0.33, 2.66, 0.33], ["Al", -2.05, -0.13, -2.05], ["Al", 2.05, 0.1, 2.06], ["Al", 2.06, 2.14, 0.07], ["Al", 0.06, 2.14, 2.07], ["Al", -0.06, -2.17, -2.05], ["Al", -2.05, -2.17, -0.05], ["Mg", 0.96, 0.98, -2.93], ["Mg", -2.93, 0.98, 0.96], ["Mg", 2.94, -1.01, -0.95], ["Mg", -0.95, -1.01, 2.95]]}}}, "notes": {"on all the methods": ["Charges from +4 to −4 were calculated, in a supercell of 84 atoms whose images lie 9.9 Å apart. There, at one mean-value k-point, away from Γ, VASP relaxed 40 defect structures with PBEsol, and then, with r²SCAN, the best at each charge that the defect held. A relaxation stops, often at its first step in the second functional, once it is predicted to gain under 4 meV more in the first or 8 meV in the second (16 after its first step), and that gain is counted. One that runs out of steps may have up to 50 meV left. The size correction (after Kumagai and Oba) uses a static permittivity of 8.0.", "An electron that might trap itself beside it wasn't sought.", "Only the nearest neighbours are listed, so longer bonds may be left out.", "Every value leaves out spin–orbit coupling, which in r²SCAN hardly changes the host's gap.", "The host was relaxed with its symmetry kept. On a coarser k-mesh that both codes took, VASP's gap with the supercell's PAW files differs from our DFT code's in HSE06 by −0.018 eV (−0.3%), and in DD-RSH-CAM by −0.079 eV (−0.9%). The conduction-band bottom is set by our DFT code's gap, so depths below it from VASP's cells would change by as much against VASP's own.", "DD-RSH-CAM's share of exact exchange comes from the electronic permittivity in r²SCAN, and wasn't made self-consistent. Fitted to the screening in the random-phase approximation on r²SCAN's bands, its inverse range is 1.50 Å⁻¹.", "The search can miss a lower structure. In the quickest 59 settled defects of a random sample, twelve further random starting structures at each charge that they held lowered the least energy at some Fermi level by over 0.1 eV in 8, in r²SCAN's first supercell, and by up to 1.3 eV (26% of that gap). This record's search had no such random structures.", "To scale any error here, 0.1 eV is 1.4% of this crystal's gap in HSE06. The tests and other runs of ours that the methods' notes cite mostly used earlier builds of the programs."], "on r²SCAN": ["The band edges are HSE06's, by our DFT code, 7.2 eV apart, with the top placed by VASP. Aligned by the mean electrostatic potential, HSE06's valence-band top lies 0.86 eV below r²SCAN's, and its conduction-band bottom 0.11 eV above r²SCAN's, whose gap is 6.20 eV with the supercell's settings. Unless it is said below, a deep level stays put while those edges move, so its depth changes by that edge's shift.", "The defect's levels aren't settled, since at a charge of −2 and −4 a run didn't finish or didn't settle.", "The study goes on without counting those runs of the defect, so none of the numbers below is settled. As the Fermi level rises through the gap, the defect's charge goes from +2 to +1, then 0, then −1, then −2. (+2/+1) lies 0.54 eV above the valence-band top and 6.64 eV below the conduction-band bottom. (+1/0) lies 1.90 eV above the valence-band top and 5.28 eV below the conduction-band bottom. (0/−1) lies 5.46 eV above the valence-band top and 1.72 eV below the conduction-band bottom. (−1/−2) lies 6.52 eV above the valence-band top and 0.66 eV below the conduction-band bottom.", "At a charge of 0, it has 6 O at 2.05 Å, where Al had 6 O at 1.92 Å. At a charge of −1, with one unpaired electron and 81% of the atoms' spin on one Rh, it has 6 O at 2.10 to 2.31 Å, where Al had 6 O at 1.92 Å. At a charge of +1, with one unpaired electron and 74% of the atoms' spin on one Rh, it has 6 O at 2.00 Å, where Al had 6 O at 1.92 Å. At a charge of +2, with two unpaired electrons and 63% of the atoms' spin on one Rh, it has 6 O at 1.96 Å, where Al had 6 O at 1.92 Å. At a charge of −2, it has 4 O at 2.11 Å, where Al had 6 O at 1.92 Å (of which 2 O are now 2.69 Å away), and 2 O atoms have moved 0.8 Å away from the defect's site.", "Formation energy, not settled: 0.09 eV with the Fermi level in mid-gap (−2.35 eV at the valence-band top and −2.29 eV at the conduction-band bottom), under the conditions of growth that favour the defect most, with chemical potentials, counted from the elements at 0 K, of 0.00 eV for Rh and −6.06 eV for Al, in equilibrium with solid MgAlRhO₄ (structure from our own calculations). Where the energy is below zero, the defect would form until it had moved the Fermi level.", "At a charge of +1 the defect can capture an electron from the conduction-band bottom, which frees 5.28 eV. Its luminescence isn't settled, since its levels aren't, so these numbers are only for information. The atoms then move, by 0.8 amu^½ Å in mass-weighted distance, and give 0.85 eV to phonons, so the emission peaks at 4.43 eV. Of that relaxation, 0.46 eV is the correction for the cell's size, mostly for the ions' polarisation beyond it. The motion and its forces are only those within the cell. By the forces that set off that motion, the phonons' mean energy is 88 meV, and so the Huang–Rhys factor is 9.6. That makes the band 0.64 eV wide at half its height in the cold, and 0.67 eV at 300 K. The two states' parabolas cross 5.8 eV up, which is the classical barrier to capture without light. Any error in HSE06's gap passes into these energies.", "At a charge of +4, −2 and −4 at least one starting structure didn't settle, or moved atoms too far out for this cell, and is left out. Where Rh has a partly filled d or f shell, its levels are less sure, since r²SCAN misplaces such a shell.", "The chemical potentials rest on energies at 0 K in r²SCAN, by our DFT code, of the elements, the host and any competing phases, each relaxed within its symmetry and searched for lower magnetic states in small cells. Those phases were picked from lists of known and predicted crystals by earlier calculations and learned potentials' estimates, so one may have been missed. Unmeasured cells that seem to be only the host with a little of the guest weren't counted.", "The formation energy depends only on the difference between the two chemical potentials, and other pairs may give the same.", "The potentials depend on a compound of which our lists have no measured structure. If it isn't really so stable, the defect would usually cost less."], "on HSE06": ["The defect's levels aren't settled, since at a charge of −2 and −4 a run didn't finish or didn't settle. The study goes on without counting those runs of the defect, so none of the numbers below is settled.", "Our DFT code then relaxed the perfect cell and eleven of the defect's structures in HSE06, on the same lattice. The perfect cell's atoms hardly moved. The valence-band top and the gap of 7.18 eV are HSE06's by our DFT code for the crystal's own cell, whose atoms were relaxed likewise, but on a k-mesh and with its symmetry kept. That hardly changed the gap.", "At each structure's end our DFT code searched for a lower electronic state, with the net spin free. The atoms were held in that search, so it can miss a state that is lower only once they have moved. For the states that count it found none more than 0.03 eV lower.", "At a charge of +4 the defect was also relaxed from the structure and spin that it has in DD-RSH-CAM, which gave the state that counts, whose gain on relaxing is from there.", "As the Fermi level rises through the gap, the defect's charge goes from +2 to +1, then 0, then −1, then −2. (+2/+1) lies 0.07 eV above the valence-band top and 7.11 eV below the conduction-band bottom. (+1/0) lies 1.60 eV above the valence-band top and 5.58 eV below the conduction-band bottom. (0/−1) lies 5.32 eV above the valence-band top and 1.86 eV below the conduction-band bottom. (−1/−2) lies 6.43 eV above the valence-band top and 0.75 eV below the conduction-band bottom.", "Counting from the valence-band top, the study from r²SCAN's energies, in the same gap, has (+2/+1) at 0.54 eV; (+1/0) at 1.90 eV; (0/−1) at 5.46 eV; (−1/−2) at 6.52 eV.", "At a charge of 0, it has 6 O at 2.03 Å, where Al had 6 O at 1.92 Å. At a charge of +1, with one unpaired electron and 72% of the atoms' spin on one Rh, it has 6 O at 1.97 to 1.99 Å, where Al had 6 O at 1.92 Å. At a charge of −1, with one unpaired electron and 77% of the atoms' spin on one Rh, it has 6 O at 2.07 to 2.29 Å, where Al had 6 O at 1.92 Å. At a charge of +2, with two unpaired electrons and 62% of the atoms' spin on one Rh, it has 6 O at 1.93 to 1.95 Å, where Al had 6 O at 1.92 Å. At a charge of −2, it has 4 O at 2.09 Å, where Al had 6 O at 1.92 Å (of which 2 O are now 2.68 Å away), and 2 O atoms have moved 0.8 Å away from the defect's site.", "The defect's own relaxation in HSE06 gained 0.08 eV at +4, 0.19 eV at +3, 0.08 eV at +2, 0.05 eV at +1, 0.04 eV at 0, 0.02 eV at −1, 0.02 eV at −2, 0.01 eV at −3 and 0.02 eV at −4.", "At a charge of −1 the defect can capture a hole from the valence-band top, which frees 5.32 eV. Its luminescence isn't settled, since its levels aren't, so these numbers are only for information. The atoms then move, by 2.0 amu^½ Å in mass-weighted distance, and give 1.77 eV to phonons, so the emission peaks at 3.55 eV. Of that relaxation, 0.46 eV is the correction for the cell's size, mostly for the ions' polarisation beyond it. The motion and its forces are only those within the cell. By the forces that set off that motion, the phonons' mean energy is 63 meV, and so the Huang–Rhys factor is 28. That makes the band 0.78 eV wide at half its height in the cold, and 0.86 eV at 300 K. The two states' parabolas cross 1.8 eV up, which is the classical barrier to capture without light. Any error in HSE06's gap passes into these energies.", "At a charge of +4, −2 and −4 at least one starting structure didn't settle, or moved atoms too far out for this cell, and is left out. Where Rh has a partly filled d or f shell, its levels are less sure, since its starting structures and spins come from semilocal functionals, and a hybrid too can misplace such a shell. That near the valence-band top, and at so high a charge, (+2/+1) may not lie in the gap at all, given the error of the correction for the cell's size."], "on DD-RSH-CAM": ["The defect's levels aren't settled, since at a charge of −2 and −4 a run didn't finish or didn't settle. The study goes on without counting those runs of the defect, so none of the numbers below is settled.", "Our DFT code then relaxed the perfect cell and ten of the defect's structures in DD-RSH-CAM, on the same lattice. The perfect cell's atoms moved by up to 0.01 Å, which gained 0.05 eV, and the defect's structures were given the same moves beforehand. The valence-band top and the gap of 9.24 eV are DD-RSH-CAM's by our DFT code for the crystal's own cell, whose atoms were relaxed likewise, but on a k-mesh and with its symmetry kept. That narrowed the gap by 0.02 eV. DD-RSH-CAM's share of exact exchange falls from 100% at short range to 34% at long range, which is the inverse of the crystal's electronic permittivity, and is half way between at 0.3 Å.", "At each structure's end our DFT code searched for a lower electronic state, with the net spin free. The atoms were held in that search, so it can miss a state that is lower only once they have moved. For the states that count it found none more than 0.03 eV lower.", "As the Fermi level rises through the gap, the defect's charge goes from +4 to +2, then +1, then 0, then −1, then −2, then −3. (+4/+2) lies 0.92 eV above the valence-band top and 8.32 eV below the conduction-band bottom. It takes more than one electron at once (negative U), and there the charge +3 lies 1.28 eV higher. (+2/+1) lies 0.97 eV above the valence-band top and 8.27 eV below the conduction-band bottom. (+1/0) lies 2.70 eV above the valence-band top and 6.53 eV below the conduction-band bottom. (0/−1) lies 6.49 eV above the valence-band top and 2.74 eV below the conduction-band bottom. (−1/−2) lies 8.10 eV above the valence-band top and 1.13 eV below the conduction-band bottom. (−2/−3) lies 9.02 eV above the valence-band top and 0.22 eV below the conduction-band bottom.", "Counting from the valence-band top, the study from r²SCAN's energies, in HSE06's gap of 7.2 eV, has (+2/+1) at 0.54 eV; (+1/0) at 1.90 eV; (0/−1) at 5.46 eV; (−1/−2) at 6.52 eV. That puts (+2/+1) 6.64 eV, (+1/0) 5.28 eV, (0/−1) 1.72 eV and (−1/−2) 0.66 eV below HSE06's conduction-band bottom.", "At a charge of 0, it has 6 O at 2.02 Å, where Al had 6 O at 1.91 Å. At a charge of +1, with one unpaired electron and 78% of the atoms' spin on one Rh, it has 6 O at 1.94 to 2.00 Å, where Al had 6 O at 1.91 Å. At a charge of −1, with one unpaired electron and 80% of the atoms' spin on one Rh, it has 6 O at 2.07 to 2.28 Å, where Al had 6 O at 1.91 Å. At a charge of +2, with two unpaired electrons and 74% of the atoms' spin on one Rh, it has 6 O at 1.90 to 1.94 Å, where Al had 6 O at 1.91 Å. At a charge of −2, it has 4 O at 2.09 Å, where Al had 6 O at 1.91 Å (of which 2 O are now 2.66 Å away), and 2 O atoms have moved 0.8 Å away from the defect's site.", "The defect's own relaxation in DD-RSH-CAM gained 2.04 eV at +4, 0.53 eV at +3, 0.19 eV at +2, 0.12 eV at +1, 0.06 eV at 0, 0.03 eV at −1, 0.03 eV at −2, 0.04 eV at −3 and 0.06 eV at −4.", "At a charge of −1 the defect can capture a hole from the valence-band top, which frees 6.49 eV. Its luminescence isn't settled, since its levels aren't, so these numbers are only for information. The atoms then move, by 2.0 amu^½ Å in mass-weighted distance, and give 1.92 eV to phonons, so the emission peaks at 4.58 eV. Of that relaxation, 0.47 eV is the correction for the cell's size, mostly for the ions' polarisation beyond it. The motion and its forces are only those within the cell. By the forces that set off that motion, the phonons' mean energy is 65 meV, and so the Huang–Rhys factor is 30. That makes the band 0.83 eV wide at half its height in the cold, and 0.90 eV at 300 K. The two states' parabolas cross 2.7 eV up, which is the classical barrier to capture without light. Any error in DD-RSH-CAM's gap passes into these energies.", "At a charge of +4, −2 and −4 at least one starting structure didn't settle, or moved atoms too far out for this cell, and is left out. Where Rh has a partly filled d or f shell, its levels are less sure, since its starting structures and spins come from semilocal functionals, and a hybrid too can misplace such a shell. That near the conduction-band bottom, and at so high a charge, (−2/−3) may not lie in the gap at all, given the error of the correction for the cell's size.", "No charge more positive than +4 was calculated, though it may reach one, so a level may be missing, and the formation energy too high."]}, "run_times": ["HSE06 single point, with a search for lower states, in our DFT code, 2 runs (84 atoms): 159 to 163 s each on 8 vCPUs (AMD EPYC, Intel Xeon).", "HSE06 relaxation, with a search for lower states, in our DFT code, 12 runs (84 atoms): 75 to 1,751 s each on 8 vCPUs (AMD EPYC, Intel Xeon).", "HSE06 band edges of the host in our DFT code (14 atoms): 12 s on 16 vCPUs (AMD EPYC).", "HSE06 relaxation of the host's own cell in our DFT code (14 atoms): 20 s on 8 vCPUs (AMD EPYC).", "HSE06 band edges of the host in our DFT code (14 atoms): 80 s on 8 vCPUs (Intel Xeon).", "DD-RSH-CAM single point, with a search for lower states, in our DFT code, 2 runs (84 atoms): 153 to 335 s each on 8 vCPUs (AMD EPYC).", "DD-RSH-CAM relaxation, with a search for lower states, in our DFT code, 12 runs (84 atoms): 305 to 8,518 s each on 8 vCPUs (AMD EPYC, Intel Xeon).", "DD-RSH-CAM band edges of the host in our DFT code (14 atoms): 18 s on 16 vCPUs (AMD EPYC).", "DD-RSH-CAM relaxation of the host's own cell in our DFT code (14 atoms): 108 s on 8 vCPUs (Intel Xeon).", "DD-RSH-CAM band edges of the host in our DFT code (14 atoms): 52 s on 8 vCPUs (AMD EPYC)."]}